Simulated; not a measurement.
{"formula": "Pd4Pt3Ga", "space_group": "C2/m", "property": "relaxed structure and formation energy", "method": {"name": "r²SCAN", "program": "dft", "known_error": "On alloys and other crystals with few anions or none in our tests, it missed measured formation enthalpies by 0.05 eV per atom and volumes by 1.5% on average. Its competing phases and elements may have used any of our builds. Put on one zero, their energies agreed within 0.13 meV per atom in nine of ten, but about one magnetic run in fifty ended in another state."}, "notes": ["A learned potential took the relaxation's first steps, and DFT finished it. No distortion of lower symmetry was looked for, except any that an order of spins or orbitals brings, so the crystal may be unstable against one.", "The values with spin–orbit coupling rest on a further run, with no atom moved. All the others leave it out.", "The hull is built from a list of measured and predicted phases of these elements, in the same method. Most of those were relaxed by a learned potential and then loosely by DFT, which in a few left the potential's cell as it was.", "In our tests the cohesive energies of 22 transition metals missed by 0.4 eV per atom on average, and a compound carries its elements' errors in proportion.", "The states at the Fermi level are averaged over about 0.1 eV.", "A label such as Pd1 counts that element's sites, in the structure's order.", "The formation energy is relative to fcc Pd (ferromagnetic in r²SCAN, unlike the real metal; the moments lower that metal by about 10 meV per Pd atom), fcc Pt and α-Ga.", "Our list of phases has no other structure of this formula, so none was compared."], "values": {"formation_energy_eV_per_atom": -0.234, "energy_above_hull_meV_per_atom": 35, "cohesive_energy_eV_per_atom": 4.77, "band_gap_eV": 0.0, "states_at_fermi_level_per_eV_per_atom": 1.13, "unenhanced_sommerfeld_coefficient_mJ_per_K2_per_mol_of_atoms": 2.67, "density_g_per_cm3": 15.04, "volume_Å3_per_atom": 14.91, "magnetic_order": "none", "formation_energy_with_spin_orbit_eV_per_atom": -0.234, "band_gap_with_spin_orbit_eV": 0.0, "states_at_fermi_level_with_spin_orbit_per_eV_per_atom": 1.09, "dimensions_of_bonding": 3, "is_polar": false, "nearest_neighbours_Å": {"Pd–Ga": 2.72, "Pd–Pt": 2.73}, "neighbours": {"Pd1": "3 Ga (1 at 2.73 and 2 at 2.78 Å), 5 Pt at 2.73 to 2.76 Å and 4 Pd (2 at 2.75 and 2 at 2.76 Å) [cuboctahedron]", "Pd2": "1 Ga at 2.72 Å, 7 Pt at 2.74 to 2.81 Å and 4 Pd (2 at 2.76 and 2 at 2.82 Å) [cuboctahedron]", "Pt1": "8 Pd (2 at 2.75, 4 at 2.77 and 2 at 2.78 Å) and 4 Pt at 2.81 Å [cuboctahedron]", "Pt2": "8 Pd at 2.73 to 2.81 Å, 2 Ga at 2.73 Å and 2 Pt at 2.81 Å [cuboctahedron]", "Ga": "8 Pd (2 at 2.72, 2 at 2.73 and 4 at 2.78 Å) and 4 Pt at 2.73 Å [cuboctahedron]"}, "shortest_distances_of_other_pairs_Å": {"Ga–Ga": 3.93}, "lowest_mixture_of_other_formulas": [{"formula": "Pd3Pt5", "space_group": "R-3m", "share_of_atoms": 0.545, "formation_energy_eV_per_atom": -0.036, "structure_is_from": "Alexandria"}, {"formula": "Pd13Ga5", "space_group": "C2/m", "share_of_atoms": 0.409, "formation_energy_eV_per_atom": -0.558, "structure_is_from": "the Materials Project"}, {"formula": "Pt3Ga", "space_group": "P4/mbm", "share_of_atoms": 0.045, "formation_energy_eV_per_atom": -0.48, "structure_is_from": "the Materials Project"}], "energy_above_that_mixture_meV_per_atom": 35}, "structure": {"cell": {"a": 8.707, "b": 3.931, "c": 7.818, "beta": 116.9}, "sites": [["Pd", "4i", 0.2469, 0, 0.3759], ["Pd", "4i", 0.2486, 0, 0.87], ["Pt", "2a", 0, 0, 0], ["Pt", "4i", 0.4976, 0, 0.2556], ["Ga", "2c", 0, 0, 0.5]], "relaxed_in": "r²SCAN", "before_relaxation": {"source": "a calculated one from the Alexandria database", "space_group": "C2/m", "cell": {"a": 8.827, "b": 3.963, "c": 7.848, "beta": 116.7}, "sites": [["Pd", "4i", 0.2474, 0, 0.376], ["Pd", "4i", 0.2486, 0, 0.8705], ["Pt", "2a", 0, 0, 0], ["Pt", "4i", 0.4982, 0, 0.2555], ["Ga", "2c", 0, 0, 0.5]]}}, "notes_on_the_results": {"notes": ["No lower state came from starting with parallel or opposed spins."]}, "run_times": {"relaxation_and_ground_state": ["The learned potential PET-MAD, first guess at the structure, which DFT may not use (8 atoms): 15 s on 4 vCPUs (AMD EPYC).", "r²SCAN single point, 19 runs (8 atoms): from 7 s (288 k-points, light settings) to 33 s (288 k-points, spin-polarised, light settings) on 4 vCPUs (AMD EPYC), summing to 6.2 min.", "r²SCAN single point, 5 runs: from 11 s (8 atoms, 810 k-points) to 15 s (16 atoms, 144 k-points, spin-polarised, light settings) on 16 vCPUs (AMD EPYC), summing to 63 s.", "r²SCAN relaxation, 2 runs (8 atoms): 12 s (375 k-points, 6 steps) and 17 s (810 k-points, 4 steps) on 16 vCPUs (AMD EPYC).", "r²SCAN single point with band energies (8 atoms, 400 k-points, bands at 546 k-points): 12 s on 16 vCPUs (AMD EPYC).", "r²SCAN single point with density of states (8 atoms, 192 k-points, 1,536-point k-mesh for the density of states): 12 s on 16 vCPUs (AMD EPYC).", "r²SCAN+SOC single point with density of states (8 atoms, 192 k-points, 1,536-point k-mesh for the density of states): 44 s on 16 vCPUs (AMD EPYC).", "Together these used 69 vCPU-minutes."]}}